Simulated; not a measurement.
{"formula": "P3N5", "space_group": "C2/c", "property": "second-order optical susceptibility", "method": {"name": "the symmetry of the structure as r²SCAN relaxed it, within 0.03 Å", "program": "dft", "known_error": "It is exact for that structure, but the relaxation can lose a weak distortion, and can't find one that the starting structure's symmetry forbids."}, "notes": ["The remaining notes are on the crystal's structure and ground state.", "A measured crystal that otherwise matches it is reported with a distortion to a lower symmetry, which the calculated one lacks.", "The gap in r²SCAN is typically 20 to 30% too narrow, by our tests."], "values": {"powder_d_pm_per_V": 0.0, "largest_d_with_pump_and_harmonic_polarised_alike_pm_per_V": 0.0}, "structure": {"cell": {"a": 8.132, "b": 5.862, "c": 9.183, "beta": 115.73}, "sites": [["P", "4e", 0, 0.4825, 0.25], ["P", "8f", 0.134, 0.2041, 0.0551], ["N", "4a", 0, 0, 0], ["N", "8f", 0.1315, 0.3612, 0.1914], ["N", "8f", 0.1448, 0.3554, 0.9001]], "relaxed_in": "r²SCAN", "starting_structure": "a measured one from the Crystallography Open Database"}, "ground_state": {"method": "r²SCAN", "program": "dft", "energy_above_hull_meV_per_atom": 0, "magnetic_order": "none"}, "notes_on_the_results": {"notes": ["It is zero, since the crystal has an inversion centre.", "The remaining notes are on the crystal's structure and ground state.", "The crystal's relaxation began in space group Cc with 16 atoms in the primitive cell, and ended within 0.03 Å of the higher symmetry of space group C2/c."]}}